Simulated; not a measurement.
{"property": "core-level binding energies and their shifts (XPS)", "surface": "bare β-Ga₂O₃(010)", "species": "What this step leaves on the surface.", "step": "Dissociative adsorption, on bare β-Ga₂O₃(010): H₂O dissociates at a bond to H", "equation": "H₂O → OH* + H*", "notation": "A star marks what is bound to the surface.", "molecules": ["H₂O, water"], "structure_from": "r²SCAN+rVV10 in our DFT code relaxed it, after a search with a learned potential. In that functional the step's energy is -2.69 eV, where a negative one is downhill. That doesn't show that the step occurs, and the product may have lower forms.", "series": ["Core levels after a step on several surfaces: H₂O dissociates at a bond to H, changing the surface", "Core levels after a step on bare β-Ga₂O₃(010): HY dissociates at a bond to H, changing the molecule HY"], "slab": "The slab was cut from the bulk crystal, with 6 planes, of which the lowest 2 are held. Its back is bare and relaxed. Here its cell has 48 Ga, 73 O and 2 H in all, on 1.37 nm², which makes 0.73 of the added species per nm². The clean face is metastable, as a rearranged form of a slab of 120 atoms lies about 1.2 eV lower in r²SCAN+rVV10.", "definition": "A binding energy is the energy that takes one electron out of that atom's core shell, with the other electrons relaxed and the nuclei held, as in the main line of an X-ray photoelectron spectrum (XPS). It counts from the clean face's vacuum level, with the substrate's own lines held where they are on the clean face, as spectra are aligned in practice. A measured spectrum counts from the sample's Fermi level, and so lies several eV lower, so it's the distances between the lines here, the substrate's included, that compare with one. A shift is this line less the other, so that a positive one is a higher binding energy. Its initial-state part is the change in the depth of the shell's Kohn–Sham level without a hole, and its final-state part is the rest, which is negative where the hole is better screened. Satellites, multiplets and vibrations are left out.", "method": "Plane-wave PAW DFT in VASP 6.6.1, in r²SCAN, HSE06 and PBEsol, all on that one structure, with a cutoff of 450 eV, real-space projectors, Gaussian smearing of 0.05 eV, the Γ point, and the Coulomb kernel cut off across the vacuum. The PAW files are Ga_d, O and H. Each energy is the difference of two self-consistent total energies, with and without the hole (ΔSCF). The hole is spherical and has no spin, and the rest of the core is frozen. The runs have no spin. The electron leaves the slab. Our own classical correction turns the thin slab, with a hole in every cell, into a thick solid with one hole. It treats the hole as a charge in a layered dielectric (after Komsa and Pasquarello, Phys. Rev. Lett. 110, 095505, 2013), whose permittivity is the slab's own answer to a field in r²SCAN. With a hole the bands' fillings are held, with few or no empty bands, so VASP's warnings of too few bands and of their order are expected. The energy is minimised until a step gains under 3 meV, or for at most 16 steps (twice, if those still gain over 30), in PBEsol from the ground state's orbitals, and then in each other functional from the last one's. That aims at the state which grows out of the ground state, though where the hole pulls an empty level down, electrons can drift into it. Charges are Bader's, from critic2, and count the hole's own. They're only a rough guide to a shift, since a hole makes its atom's basin swell, and the border between two atoms of one element moves easily. So a species' gain of Bader electrons overstates what the hole draws from the slab, most of all where its atom is bonded to the surface. A bond here is a distance within about 0.4 Å of the sum of two covalent radii.", "scale": "The calculation gives only differences, so each functional is made to match one measured line of each element, which no shift depends on: O 1s at 539.9 eV in H2O gas (as given by Ozaki et al., 2016); Ga 2p3/2 at 1116.4 eV from the Fermi level in gallium (as given by the X-Ray Data Booklet), with HSE06 made to match r²SCAN on GaMe3 gas instead. ", "known_errors": "Our lab check was on OH, water and small molecules on oxides, half of them on TiO₂. r²SCAN missed 14 measured shifts between two lines of one element in one sample by 0.30 eV on average, or 11% of their mean size (HSE06 by 0.31 eV and PBEsol by 0.29 eV), and by 1.1 at most, and had the right sign in 14 of the 14 of 0.2 eV or more. It missed 4 distances between lines of unlike elements by 0.34 eV on average, or 0.16% (HSE06 by 0.26 eV and PBEsol by 0.53 eV), and by 0.5 at most. That met our own marks. It had no case like this one, with such a species on this sort of substrate, so these values' errors may be larger. The scale of Ga is set in a metallic crystal, and carries over to other materials less well. On such scales r²SCAN's binding energies of gases were off from measurements by -0.1 to +0.1 eV for Sn, -1.2 to -0.3 eV for Ti, -1.1 to -0.3 eV for Cr, +0.3 to +0.4 eV for Fe and +0.2 to +0.9 eV for Co (at most 0.3%), and no other element was tested. A distance between such a line and another element's has that error too, and shifts between like compounds should be surer. On the molecules by which we chose the PAW files, r²SCAN's shifts differed on average from those of all-electron PySCF, whose whole core relaxes, by 0.03 eV for O (2%; 8 molecules; 0.05 eV in the final-state part alone) and 0.04 eV for Ga (2%; 4 molecules; 0.29 eV in the final-state part alone). In tests on a few insulators and semiconductors, a line moved by 0.03 eV on average and 0.16 at most with the holes twice as far apart, at the same coverage (21 holes, in PBEsol); by 0.03 eV on average and 0.10 at most with a thicker slab (9 holes, in PBEsol); by 0.01 eV on average and 0.08 at most with a finer k-mesh (15 holes, in PBEsol); by 0.03 eV on average and 0.13 at most with a cutoff of 600 eV and exact projectors (9 holes, in r²SCAN). Between our thin slabs of one compound, the distance of the substrate's own lines from each other varies by up to about 0.4 eV (0.7 in SrTiO₃). No shift of a surface species from a free molecule was checked against measurements, and such a one also has the error of the face's vacuum level. The lines are for this coverage, and include the field of the species in the other cells. In three PBEsol tests outside metals, a quarter of the coverage moved a line by 0.14 to 0.37 eV, or 14 to 27% of the species' change to the vacuum level. A line also depends on its structure: bonds 0.02 Å shorter moved one molecule's Hf 4f by 0.22 eV.", "substrate": {"about": "Its own lines are of a hole on one atom near the clean slab's middle, which is only 4 Å under its outermost atoms, moved by their initial-state shifts to the mean of that element's atoms there.", "binding_energy_eV": {"Ga 2p3/2": {"r²SCAN": 1123.11, "HSE06": 1123.21, "PBEsol": 1122.89}, "O 1s": {"r²SCAN": 536.34, "HSE06": 536.29, "PBEsol": 536.42}}, "standard_deviation_of_those_atoms'_levels_in_r²SCAN_eV": {"Ga": 0.11, "O": 0.21}, "electronic_permittivity_in_the_slab's_middle_in_r²SCAN": 3.9, "change_of_the_vacuum_level_from_the_clean_face's_in_r²SCAN_eV": -0.4}, "lines": [{"line": "O 1s", "atom": "O1", "which_is": "O in OH, bonded to H, and to 2 Ga of the surface", "atoms_like_it_with_itself": 1, "bond_lengths_ang": {"H": [0.97], "surface Ga": [1.89, 2.01]}, "height_over_the_clean_face's_outermost_heavy_atom_ang": 1.1, "binding_energy_eV": {"r²SCAN": 538.3, "HSE06": 538.29, "PBEsol": 538.29}, "shifts": [{"from": "the substrate's own line", "eV": {"r²SCAN": 1.96, "HSE06": 2.0, "PBEsol": 1.86}, "initial-state_part_in_r²SCAN_eV": 1.16, "final-state_part_in_r²SCAN_eV": 0.8}, {"from": "free H2O's O bonded to 2 H", "eV": {"r²SCAN": -1.6, "HSE06": -1.61, "PBEsol": -1.61}, "initial-state_part_in_r²SCAN_eV": 1.62, "final-state_part_in_r²SCAN_eV": -3.22}], "in_r²SCAN": {"bader_charge_without_and_with_the_hole_e": [-1.27, -0.8], "species'_gain_of_bader_electrons_with_the_hole": 0.36, "correction_for_the_hole's_images_already_included_eV": 2.25}}, {"line": "Ga 2p3/2", "atom": "Ga2", "which_is": "surface Ga bonded to 3 O, and to O of the species", "atoms_like_it_with_itself": 1, "bond_lengths_ang": {"O": [1.77, 1.85, 1.87], "species O": [2.01]}, "height_over_the_clean_face's_outermost_heavy_atom_ang": 0.0, "binding_energy_eV": {"r²SCAN": 1123.3, "HSE06": 1123.4, "PBEsol": 1123.13}, "shifts": [{"from": "the substrate's own line", "eV": {"r²SCAN": 0.2, "HSE06": 0.19, "PBEsol": 0.23}, "initial-state_part_in_r²SCAN_eV": 0.07, "final-state_part_in_r²SCAN_eV": 0.13}], "in_r²SCAN": {"bader_charge_without_and_with_the_hole_e": [1.88, 2.27], "correction_for_the_hole's_images_already_included_eV": 2.14}}, {"line": "Ga 2p3/2", "atom": "Ga3", "which_is": "surface Ga bonded to 3 O, and to O of the species", "atoms_like_it_with_itself": 1, "bond_lengths_ang": {"O": [1.8, 1.83, 1.89], "species O": [1.89]}, "height_over_the_clean_face's_outermost_heavy_atom_ang": -0.1, "binding_energy_eV": {"r²SCAN": 1123.87, "HSE06": 1123.98, "PBEsol": 1123.66}, "shifts": [{"from": "the substrate's own line", "eV": {"r²SCAN": 0.76, "HSE06": 0.77, "PBEsol": 0.76}, "initial-state_part_in_r²SCAN_eV": 0.56, "final-state_part_in_r²SCAN_eV": 0.2}], "in_r²SCAN": {"bader_charge_without_and_with_the_hole_e": [1.92, 2.31], "correction_for_the_hole's_images_already_included_eV": 2.14}}, {"line": "O 1s", "atom": "O4", "which_is": "surface O bonded to H and 2 Ga", "atoms_like_it_with_itself": 1, "bond_lengths_ang": {"H": [0.96], "Ga": [1.89, 2.04]}, "height_over_the_clean_face's_outermost_heavy_atom_ang": 0.0, "binding_energy_eV": {"r²SCAN": 538.63, "HSE06": 538.61, "PBEsol": 538.56}, "shifts": [{"from": "the substrate's own line", "eV": {"r²SCAN": 2.29, "HSE06": 2.32, "PBEsol": 2.14}, "initial-state_part_in_r²SCAN_eV": 1.4, "final-state_part_in_r²SCAN_eV": 0.89}], "in_r²SCAN": {"bader_charge_without_and_with_the_hole_e": [-1.28, -0.81], "correction_for_the_hole's_images_already_included_eV": 2.16}}], "agreement_of_the_functionals": {"shifts_whose_sign_they_agree_on": 5, "shifts_whose_sign_they_disagree_on": 0, "their_mean_span": "0.08 eV, or 6% of the shifts' mean size"}, "clean_face's_top_atoms'_binding_energies_in_r²SCAN_eV": ["O bonded to 2 Ga, 0.0 Å deep: 535.48", "Ga bonded to 3 O, 0.4 Å deep: 1123.61", "O bonded to 3 Ga, 0.0 Å deep: 536.66", "Ga bonded to 4 O, 0.4 Å deep: 1123.31", "Ga bonded to 6 O, 1.5 Å deep: 1123.10", "O bonded to 4 Ga, 1.7 Å deep: 536.50", "Ga bonded to 4 O, 1.5 Å deep: 1122.93", "O bonded to 3 Ga, 1.7 Å deep: 536.18"], "structure": {"about": "In Å, with z along the outward normal. The atoms with lines are numbered, and the rest of the species and the slab's nearest atoms follow.", "cell_ang": [[11.595, 0.0, 0.0], [-2.913, 11.854, 0.0], [0.0, 0.0, 20.0]], "atoms": ["O1 0.00 0.00 0.00", "Ga2 1.37 0.97 -1.11", "Ga3 -0.97 -1.13 -1.17", "O4 -2.74 -1.76 -1.04", "H -0.54 0.78 0.20", "H -3.04 -2.26 -0.27", "O 3.01 1.59 -0.92", "O 0.25 -2.46 -1.17", "O -1.24 -0.13 -2.67", "O 0.04 2.25 -1.19", "O 1.43 -0.14 -2.62", "Ga -4.05 -1.93 -2.60", "O -2.59 1.80 -1.08", "O -5.49 -2.35 -1.08", "O -4.31 -0.03 -2.67", "O -4.16 -3.91 -2.64", "Ga -1.26 -1.14 -4.23", "Ga 1.54 0.87 -4.18", "O -2.89 -1.97 -4.12", "Ga -1.44 1.82 -2.57", "Ga 4.12 1.72 -2.37", "Ga 1.76 -2.05 -2.54", "O -1.22 -4.10 -2.83", "Ga 0.19 4.04 -1.52", "Ga 0.12 -4.26 -1.52", "O 1.51 3.89 -2.85", "O 0.27 -2.19 -4.22", "O 2.93 -2.14 -1.08", "O 0.02 1.95 -4.20"]}, "run_times": ["the ground state of a slab in VASP, in PBEsol and then r²SCAN and then HSE06, with its answer to a field (123 atoms): 1,937 s on 16 vCPUs (Intel Xeon).", "a core hole of a slab in VASP, in PBEsol and then r²SCAN and then HSE06, 4 runs (123 atoms): 1,937 to 2,074 s each on 16 vCPUs (AMD EPYC)."]}